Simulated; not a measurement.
{"formula": "Y4Mg3Au10", "space_group": "Cmce", "property": "Mössbauer parameters", "of": {"nucleus": "197Au"}, "method": {"name": "r²SCAN", "program": "dft", "known_error": "Those of linear gold(I) were 11 to 38% too small, and those of square-planar gold(III) up to 1.9 mm/s off, most of all where the measured one is near zero."}, "notes": ["Spin–orbit coupling is left out, which can move the gradients at and beside Au. In our tests it moved some heavy elements' by next to nothing, and Bi's in Bi₂Se₃ by over half.", "The line was fitted to shifts from −1.47 to +2.45 mm/s, so one outside that range may be further off."], "caution": "Some of these results are doubtful; see the notes after them.", "structure": {"cell": {"a": 13.684, "b": 9.994, "c": 10.025}, "sites": [["Y", "8d", 0.3028, 0, 0], ["Y", "8f", 0, 0.1971, 0.2998], ["Mg", "4a", 0, 0, 0], ["Mg", "8e", 0.25, 0.2394, 0.25], ["Au", "8f", 0, 0.0985, 0.5979], ["Au", "16g", 0.1418, 0.0175, 0.7943], ["Au", "16g", 0.1418, 0.2064, 0.0143]], "relaxed_in": "r²SCAN", "starting_structure": "a calculated one from the Materials Cloud three-dimensional crystals database, as copied in the data set Massive Atomic Diversity"}, "values": {"sites": {"Au1": {"isomer_shift_mm_per_s": null, "quadrupole_splitting_mm_per_s": 0.92, "Vzz_1e21_V_per_m2": 8.56, "asymmetry": 0.24, "Vzz_axis": "along its bonds to Au and Y"}, "Au2": {"isomer_shift_mm_per_s": null, "quadrupole_splitting_mm_per_s": -1.0, "Vzz_1e21_V_per_m2": -8.99, "asymmetry": 0.55, "Vzz_axis": "at 89° to its shortest bond (to Mg)"}, "Au3": {"isomer_shift_mm_per_s": null, "quadrupole_splitting_mm_per_s": -1.38, "Vzz_1e21_V_per_m2": -12.3, "asymmetry": 0.63, "Vzz_axis": "towards a neighbouring Mg"}}}, "ground_state": {"method": "r²SCAN", "program": "dft", "energy_above_hull_meV_per_atom": 0, "magnetic_order": "none"}, "notes_on_the_results": {"notes": ["The parameters are for atoms at rest. Velocities are for the γ ray of 77.3 keV. The splitting has the sign of eQVzz, for the ground level's tabulated quadrupole moment Q of +547 mb (Stone, IAEA, INDC(NDS)-0833, 2021). A site's number counts its element's sites in the structure's order.", "At Au1 the isomer shift comes out as +4.64 mm/s.", "At Au1, a coarser mesh of k-points changes the quadrupole splitting by 0.09 mm/s.", "At Au2 the isomer shift comes out as +4.63 mm/s.", "At Au2, a coarser mesh of k-points changes the quadrupole splitting by 0.05 mm/s.", "At Au3 the isomer shift comes out as +4.67 mm/s.", "By Löwdin's projections in the DFT code, Au1's d orbitals hold 9.64 electrons, and dxy + dx²−y² − (dxz + dyz)/2 − dz² is +0.01, with z along the axis of Vzz; Au2's d orbitals hold 9.71 electrons, and dxy + dx²−y² − (dxz + dyz)/2 − dz² is −0.01, with z along the axis of Vzz; Au3's d orbitals hold 9.71 electrons, and dxy + dx²−y² − (dxz + dyz)/2 − dz² is −0.01, with z along the axis of Vzz. These counts move charge from anions to cations, so they compare only between sites with like neighbours, and to about 0.03 electron. A positive imbalance makes Vzz more positive, but uneven p orbitals, which aren't counted, often outweigh it.", "The isomer shift is against a source in Pt, from the density at the nucleus by a straight line that is fitted to the measured shifts of 12 sites. It misses those by nearly a fifth of their range, so the shift isn't given as a value."]}, "run_times": {"this_property": ["r²SCAN single point with electric field gradients (34 atoms, 144 k-points): 52 s on 16 vCPUs (Intel Xeon).", "r²SCAN single point with electric field gradients on a coarser k-mesh as a check (34 atoms, 72 k-points): 70 s on 4 vCPUs (Intel Xeon).", "r²SCAN single point (34 atoms, 128 k-points): 38 s on 16 vCPUs (AMD EPYC).", "Together these used 29 vCPU-minutes."]}}